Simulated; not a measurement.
{"formula": "ScIr2SiB", "space_group": "I4mm", "property": "Mössbauer parameters", "of": {"nucleus": "193Ir"}, "method": {"name": "r²SCAN", "program": "dft", "known_error": "These runs use's own PAW data, which differ from the ground state's."}, "notes": ["Spin–orbit coupling is left out, which can move the gradients at and beside Ir. In our tests it moved some heavy elements' by next to nothing, and Bi's in Bi₂Se₃ by over half."], "values": {"sites": {"Ir": {"isomer_shift_mm_per_s": 0.24, "quadrupole_splitting_mm_per_s": 1.83, "Vzz_1e21_V_per_m2": 11.5, "asymmetry": 0.47, "Vzz_axis": "along c"}}}, "structure": {"cell": {"a": 3.92, "c": 8.976}, "sites": [["Sc", "2a", 0, 0, 0], ["Ir", "4b", 0, 0.5, 0.2396], ["Si", "2a", 0, 0, 0.3898], ["B", "2a", 0, 0, 0.6257]], "relaxed_in": "r²SCAN", "starting_structure": "a calculated one from the Open Quantum Materials Database"}, "ground_state": {"method": "r²SCAN", "program": "dft", "energy_above_hull_meV_per_atom": 34, "magnetic_order": "none"}, "notes_on_the_results": {"notes": ["The parameters are for atoms at rest. Velocities are for the γ ray of 73 keV. The splitting has the sign of eQVzz, for the ground level's tabulated quadrupole moment Q of +751 mb (Stone, IAEA, INDC(NDS)-0833, 2021).", "By Löwdin's projections in the DFT code, Ir's d orbitals hold 7.99 electrons, and dxy + dx²−y² − (dxz + dyz)/2 − dz² is −0.18, with z along the axis of Vzz. These counts move charge from anions to cations, so they compare only between sites with like neighbours, and to about 0.03 electron. A positive imbalance makes Vzz more positive, but uneven p orbitals, which aren't counted, often outweigh it.", "The isomer shift is against Ir metal, from the density at the nucleus by a straight line that is fitted to the measured shifts of 7 sites. So few sites make the known error itself unsure, and five of them are complex ions, which we calculated in salts of our own choice."]}, "run_times": {"this_property": ["r²SCAN single point with electric field gradients (5 atoms, 6,561 k-points): 26 s on 4 vCPUs (Intel Xeon).", "r²SCAN single point with electric field gradients on a coarser k-mesh as a check (5 atoms, 3,087 k-points): 12 s on 4 vCPUs (AMD EPYC).", "r²SCAN single point (5 atoms, 1,600 k-points): 17 s on 4 vCPUs (AMD EPYC).", "Together these used 3.7 vCPU-minutes."]}}